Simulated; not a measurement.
{"formula": "ZnS", "space_group": "P6_3mc", "property": "the elastic constants, and the bulk, shear and Young's moduli", "method": {"name": "small strains, starting from the crystal as relaxed in r²SCAN+rVV10", "program": "our DFT code", "run_in": "r²SCAN+rVV10", "as_run": ["Our DFT code strained the relaxed crystal, in r²SCAN+rVV10."], "in_general": "The cell is strained slightly along each independent direction, its atoms are relaxed, and the elastic constants are read from the stresses, in the ground state's own method and magnetic order. The moduli are Hill's means for a dense polycrystal at 0 K. They say how a perfect crystal gives at first, and nothing of when it yields or breaks. Our DFT code, VASP or ABINIT gives the forces and stresses, and our own scripts fit the constants to them. Outside our DFT code they also relax the atoms, and they correct VASP's stress for its cutoff."}, "notes": ["Our DFT code strained the relaxed crystal, in r²SCAN+rVV10."], "structure": {"cell": {"a": 3.791, "c": 6.223}, "sites": [["Zn", "2b", "1/3", "2/3", 0], ["S", "2b", "1/3", "2/3", 0.3741]], "relaxed_in": "r²SCAN+rVV10", "starting_structure": "a measured one from the Crystallography Open Database"}, "values": {"bulk_modulus_in_GPa": 81, "shear_modulus_in_GPa": 35, "Young's_modulus_in_GPa": 91}, "notes_on_the_results": {"notes": ["Elastic constants in GPa (atoms relaxed under strains of about 1%, x along a and y in the plane of a and b): C₁₁ = 130, C₁₂ = 62.0, C₁₃ = 47.6, C₃₃ = 155, C₄₄ = 29.0.", "A polycrystal, by Hill's mean: bulk modulus 81.0 GPa, shear modulus 34.8 GPa, Young's modulus 91.3 GPa, Poisson's ratio 0.31."]}, "run_times": {"this_calculation": ["Our DFT code, r²SCAN+rVV10 relaxation in a fixed cell for the elastic constants, 3 runs (4 atoms, 320 k-points, 3 steps): 44 to 85 s each on 4 vCPUs (Intel Xeon), summing to 2.9 min.", "Our DFT code, r²SCAN+rVV10 relaxation in a fixed cell for the elastic constants (4 atoms, 320 k-points, 3 steps): 24 s on 16 vCPUs (Intel Xeon).", "Together these used 18 vCPU-minutes."]}}